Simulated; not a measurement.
{"formula": "Ti2Fe2Cu2GaAl", "space_group": "P-4m2", "property": "magnetic ground state among collinear orders", "method": {"name": "r²SCAN", "program": "dft", "known_error": "On metals of V to Ni other than oxides and halides in our tests, it told rightly whether a magnet has a net moment or is an antiferromagnet in 82 of 96, made strong magnets' net moments 14% too large on average, and gave moments to 13 of 22 that have no magnetic order. Its competing phases and elements may have used any of our builds. Put on one zero, their energies agreed within 0.13 meV per atom in nine of ten, but about one magnetic run in fifty ended in another state."}, "notes": ["The moments are spins alone, and a site's is that within a sphere whose radius is about 0.4 of its atom's shortest bond.", "r²SCAN puts the magnetic metals Cr, Fe and Co too low in energy beside many of their compounds, so one that has been made can seem unstable, most of all where that element is among its competing phases.", "Plain r²SCAN's moments in the antiferromagnetic metals that we tested were about right where the measured ones are large, but 1 to 2 μB too high where those are about 2 μB or less. Plain r²SCAN also gives moments, small or large, to many metals that have no magnetic order."], "caution": "Some of these results are doubtful; see the notes after them.", "values": {"magnetic_order": "antiferromagnetic", "kind_of_order_is_decided_in_this_method": true, "net_moment_μB_per_formula_unit": 0.0, "site_moments_μB": {"Fe": [1.93, -1.93]}, "list_of_orders": [{"order": "the ground state's order (spins opposed in 2/3 of the Fe–Fe pairs at 4.21 Å and none at 5.95 Å)", "energy_meV_per_magnetic_atom": -50}, {"order": "spins opposed in 2/3 of the Fe–Fe pairs at 4.21 Å and 1/3 at 5.95 Å", "energy_meV_per_magnetic_atom": -45}, {"order": "spins opposed in all of the Fe–Ti2 pairs at 2.58 Å, 1/3 of the Fe–Fe pairs at 4.21 Å and 1/3 at 5.95 Å (0.6 μB on only half of the Ti)", "energy_meV_per_magnetic_atom": -25}, {"order": "parallel spins (0.4 μB on Ti)", "energy_meV_per_magnetic_atom": 0}]}, "structure": {"cell": {"a": 4.206, "c": 5.943}, "sites": [["Ti", "1a", 0, 0, 0], ["Ti", "1c", 0.5, 0.5, 0.5], ["Fe", "2g", 0, 0.5, 0.2502], ["Cu", "2g", 0, 0.5, 0.7484], ["Ga", "1b", 0.5, 0.5, 0], ["Al", "1d", 0, 0, 0.5]], "relaxed_in": "r²SCAN", "starting_structure": "a calculated one from the Open Quantum Materials Database"}, "ground_state": {"method": "r²SCAN", "program": "dft", "energy_above_hull_meV_per_atom": 60}, "notes_on_the_results": {"notes": ["By their coarse meshes of k-points, the list's energies can be several meV off.", "Spins are opposed in 2/3 of the Fe–Fe pairs at 4.20 Å and in none at 5.95 Å. The spins form alternating (110) layers, 3.0 Å apart.", "This is the lowest state found from 15 collinear starts. The list's distances and energies, per Fe, are from rougher runs with fewer k-points, on the structure relaxed from parallel spins. With the two compared states relaxed and with the full k-points, this state lies 50 meV per Fe below parallel spins. The list leaves out further states, from −22 up."]}}